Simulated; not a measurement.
{"material": "amorphous SiO₂/largely crystalline HfO₂ with an oxide layer of 50% Be and 50% Mg", "family": "dipole layers between amorphous silica and largely crystalline hafnia", "design": {"dopant": "Mg", "codopant": "Be", "share": 50}, "added_cations_1e14_per_cm2": {"Be": 3.63, "Mg": 3.63}, "method": "Learned potentials made this structure. NEP89 quenched the two films, and PET-MAD relaxed them, and then, with every mass set to 25 u, melted the middle of the stack at 5000 K, held it at 3200 K for 4.5 ps, cooled it to 1400 K in 9 ps and then to 100 K, and relaxed it. r²SCAN at 500 eV (PAW, Γ point, dipole correction) then relaxed it for up to 12 steps, towards 0.12 eV/Å. Atoms tagged 0 stayed where the potentials put them, and those tagged 2 moved as one body. The undoped stacks' and crystalline oxides' values were calculated beforehand in the DFT code, with the same PAW files. A threshold shift is the vacuum step of a blank, which is the same stack with a layer of HfO₂, less this stack's.", "check_against_measurements": "This method missed its check: for six elements, differences between mean shifts were 0.32 V off, where 0.25 was allowed and predicting no change gives 0.44. That supports a large change's direction, and not its size. The other quantities are unchecked. No measured shift was compared for Be.", "limits": "There is no silicon channel, gate metal or fixed charge, and the layer was put at the interface by hand. The potentials have no explicit long-range electrostatics. PET-MAD's energies favour large dipoles more than r²SCAN's do, so it probably exaggerates differences between layers. The slab's free faces can set its gap. The melt's height is fixed by an assumed volume for each oxide, which the added thickness mostly repeats.", "note": "This is one small glass. Its step scatters from glass to glass by 0.6 to 1.2 V, depending on the layer, so only the mean of many is a prediction. A state's shares are as the DFT code divides it among the atoms, and another division would give other shares.", "zero_of_the_shifts": "The blank only adds HfO₂ to HfO₂, which should shift nothing, yet its vacuum step lies 0.26 ± 0.05 V from that of the stack with no layer, for an unknown cause. So the zero of these shifts is unsure by about that much, and those from the blank were mostly more negative than the measured ones. This layer's mean shift is negative from the blank and positive from the stack with no layer, so the calculation doesn't show which way it moves a threshold.", "threshold_shift_of_all_cells_V": {"mean": -0.134, "standard_error": 0.073, "cells": 125, "mean_from_the_stack_with_no_layer": 0.137}, "r2SCAN": {"vacuum_step_hafnia_less_silica_eV": -1.449, "slab_gap_eV": 4.516, "highest_filled_state_shares": {"O": 0.95, "Si": 0.02, "Hf": 0.01, "Mg": 0.01, "Be": 0.0}, "lowest_empty_state_shares": {"O": 0.4, "Si": 0.0, "Hf": 0.6, "Mg": 0.0, "Be": 0.0}, "threshold_shift_V": -0.554, "largest_force_left_eV_per_angstrom": 0.052, "dopants": {"Be": {"effective_coordination_number": 2.86, "oxygen_bond_angstrom": 1.551, "share_of_its_oxygens_on_Si": 0.75, "share_of_its_oxygens_on_Hf": 0.33}, "Mg": {"effective_coordination_number": 3.88, "oxygen_bond_angstrom": 1.985, "share_of_its_oxygens_on_Si": 0.44, "share_of_its_oxygens_on_Hf": 0.69}}, "Si_O_Si_bridges": 42, "oxygens_on_one_Si": 13, "O_O_bonds": 0}, "structure_from_the_learned_potentials": {"cell_angstrom": [10.5, 10.5, 29.0], "elements": "O O Si O Si Si Si O O O O Si O O O O O O O Si O Si O Si O Si Si O O Si O Si O O O O O Si O O Si O Si Si O O Si O O O O Si Si O O O Si O Si O O O O O O O O Si O Si Si O Hf O O Hf O Hf O O Hf O Hf O O O O O Hf Hf O O Hf O O O O Hf O O Hf O O O O O O O Hf Hf O O O O Hf O Hf O Hf Hf O O Hf Hf Hf O O Hf O O Hf O Hf O O O O Hf O Hf O O O O O O Mg Mg Mg Be O Mg O O O Be O O Be Be", "tags": "0111000110110110100101010110110110111100010001011111101100011000100111012211111112222121122112112121121111221221212222211222112122222111221121211111111111111111", "positions_angstrom": [[1.367, 3.552, 9.483], [0.603, 5.045, 11.465], [6.829, 4.924, 10.073], [4.151, 5.394, 13.403], [2.68, 0.043, 7.688], [1.785, 3.06, 7.987], [7.221, 2.867, 6.372], [2.205, 1.13, 13.674], [8.475, 0.58, 11.596], [1.906, 1.447, 7.92], [6.355, 9.426, 11.774], [4.947, 8.858, 12.321], [5.672, 4.278, 9.075], [0.582, 7.638, 12.11], [5.135, 7.535, 13.148], [3.459, 10.0, 9.034], [1.838, 3.757, 14.144], [0.466, 3.497, 7.062], [2.461, 7.602, 9.014], [1.535, 2.518, 13.181], [6.526, 1.433, 5.971], [1.126, 7.772, 13.725], [8.234, 2.994, 7.724], [7.712, 9.763, 10.995], [9.153, 5.465, 6.994], [4.556, 5.015, 11.801], [9.656, 0.771, 12.717], [6.089, 9.77, 7.205], [4.326, 10.166, 13.135], [3.021, 10.353, 14.141], [8.081, 5.749, 9.313], [10.428, 8.913, 11.263], [2.178, 2.86, 11.746], [5.876, 3.805, 6.585], [9.396, 2.864, 15.51], [8.844, 8.583, 11.157], [5.802, 5.809, 11.064], [1.802, 4.184, 10.892], [10.291, 7.312, 8.307], [7.688, 7.738, 7.783], [4.943, 3.433, 7.896], [9.22, 0.419, 14.269], [8.811, 6.591, 8.115], [9.366, 3.856, 6.842], [3.839, 0.305, 6.541], [3.85, 8.51, 11.165], [5.399, 0.698, 6.937], [3.211, 5.058, 10.91], [7.118, 4.297, 13.867], [6.823, 1.885, 13.146], [10.355, 8.012, 14.629], [8.047, 5.637, 14.194], [6.716, 3.307, 12.513], [5.242, 8.067, 8.995], [7.484, 3.844, 11.141], [8.977, 6.003, 12.972], [3.756, 8.474, 9.566], [8.5, 3.417, 5.453], [6.584, 8.789, 8.372], [5.14, 3.535, 12.108], [6.685, 9.891, 14.864], [1.533, 9.385, 7.392], [3.312, 3.668, 7.685], [7.314, 9.8, 9.421], [5.488, 1.892, 16.042], [0.505, 9.265, 9.785], [5.182, 1.82, 8.127], [9.677, 1.313, 15.663], [10.438, 2.171, 12.88], [5.059, 6.437, 14.476], [1.046, 8.33, 8.571], [0.246, 10.151, 12.241], [8.379, 9.691, 22.013], [4.881, 0.627, 23.54], [8.315, 8.585, 16.105], [1.332, 0.107, 17.861], [2.972, 9.32, 17.686], [5.001, 5.615, 18.019], [1.433, 9.452, 19.855], [4.773, 9.501, 19.918], [9.95, 3.074, 19.337], [10.126, 5.559, 21.732], [1.374, 4.44, 22.017], [3.129, 0.303, 21.728], [3.127, 5.55, 21.722], [4.982, 5.303, 15.762], [10.129, 0.308, 21.721], [6.453, 4.17, 17.692], [1.522, 5.476, 18.133], [6.629, 7.026, 23.114], [1.377, 0.625, 23.541], [4.525, 7.682, 15.462], [4.617, 0.686, 17.326], [1.374, 3.067, 23.491], [3.289, 6.762, 17.831], [1.483, 6.859, 19.629], [4.874, 3.069, 23.495], [9.775, 7.298, 16.444], [3.126, 3.025, 21.535], [10.418, 9.057, 17.706], [6.71, 3.13, 19.364], [8.376, 5.879, 23.547], [6.493, 7.1, 17.736], [1.387, 3.954, 19.814], [8.36, 9.188, 19.716], [0.086, 1.215, 18.93], [10.127, 8.282, 21.534], [6.628, 8.28, 21.53], [6.364, 8.397, 19.352], [10.128, 7.029, 23.119], [4.878, 5.877, 23.536], [3.728, 0.083, 15.548], [10.129, 3.032, 21.534], [10.447, 4.114, 17.607], [3.129, 7.024, 23.11], [3.128, 8.276, 21.526], [10.129, 1.775, 23.115], [6.63, 0.308, 21.723], [6.629, 1.773, 23.119], [3.335, 2.969, 19.382], [8.387, 4.271, 19.944], [8.379, 0.626, 23.541], [1.378, 9.69, 22.012], [3.128, 1.774, 23.119], [10.289, 8.075, 19.477], [4.902, 4.299, 19.867], [8.377, 8.321, 23.487], [3.178, 8.137, 19.401], [4.877, 8.318, 23.484], [8.38, 3.067, 23.489], [4.877, 4.436, 22.016], [6.629, 5.555, 21.725], [8.378, 4.442, 22.019], [9.666, 6.602, 18.369], [3.21, 4.298, 17.921], [1.174, 6.63, 16.537], [1.38, 8.319, 23.485], [4.879, 9.69, 22.012], [2.82, 1.479, 18.112], [6.337, 8.388, 16.088], [1.38, 5.878, 23.542], [1.926, 6.437, 13.973], [6.623, 3.028, 21.538], [8.191, 1.898, 19.052], [5.117, 1.855, 18.992], [8.534, 0.574, 16.536], [5.688, 0.886, 14.292], [8.785, 0.189, 18.404], [2.761, 7.847, 16.248], [8.156, 10.033, 15.361], [6.807, 6.657, 14.656], [6.128, 3.69, 15.794], [6.008, 9.678, 17.665], [8.953, 5.471, 15.599], [4.94, 6.97, 19.662], [10.248, 6.017, 12.165], [0.65, 0.853, 16.13], [2.187, 8.96, 14.153], [9.671, 4.136, 16.238], [2.533, 5.077, 13.925]]}, "structure_after_r2SCAN": {"cell_angstrom": [10.5, 10.5, 29.0], "elements": "O O Si O Si Si Si O O O O Si O O O O O O O Si O Si O Si O Si Si O O Si O Si O O O O O Si O O Si O Si Si O O Si O O O O Si Si O O O Si O Si O O O O O O O O Si O Si Si O Hf O O Hf O Hf O O Hf O Hf O O O O O Hf Hf O O Hf O O O O Hf O O Hf O O O O O O O Hf Hf O O O O Hf O Hf O Hf Hf O O Hf Hf Hf O O Hf O O Hf O Hf O O O O Hf O Hf O O O O O O Mg Mg Mg Be O Mg O O O Be O O Be Be", "tags": "0111000110110110100101010110110110111100010001011111101100011000100111012211111112222121122112112121121111221221212222211222112122222111221121211111111111111111", "positions_angstrom": [[1.367, 3.552, 9.483], [0.602, 5.053, 11.46], [6.826, 4.934, 10.068], [4.132, 5.432, 13.36], [2.68, 0.043, 7.688], [1.785, 3.06, 7.987], [7.221, 2.867, 6.372], [2.161, 1.139, 13.634], [8.472, 0.612, 11.545], [1.906, 1.447, 7.92], [6.344, 9.452, 11.762], [4.933, 8.899, 12.303], [5.672, 4.278, 9.075], [0.573, 7.648, 12.075], [5.111, 7.58, 13.129], [3.459, 10.0, 9.034], [1.847, 3.769, 14.127], [0.466, 3.497, 7.062], [2.461, 7.602, 9.014], [1.522, 2.542, 13.156], [6.526, 1.433, 5.971], [1.107, 7.788, 13.689], [8.234, 2.994, 7.724], [7.703, 9.781, 10.988], [9.153, 5.465, 6.994], [4.549, 5.031, 11.776], [9.642, 0.811, 12.674], [6.089, 9.77, 7.205], [4.292, 10.204, 13.093], [2.994, 10.377, 14.104], [8.081, 5.749, 9.313], [10.413, 8.932, 11.256], [2.196, 2.878, 11.735], [5.876, 3.805, 6.585], [9.331, 2.948, 15.434], [8.831, 8.601, 11.16], [5.802, 5.825, 11.05], [1.803, 4.198, 10.884], [10.291, 7.312, 8.307], [7.688, 7.738, 7.783], [4.943, 3.433, 7.896], [9.178, 0.476, 14.216], [8.811, 6.591, 8.115], [9.366, 3.856, 6.842], [3.839, 0.305, 6.541], [3.832, 8.527, 11.159], [5.399, 0.698, 6.937], [3.208, 5.072, 10.88], [7.078, 4.331, 13.83], [6.818, 1.902, 13.112], [10.316, 8.054, 14.555], [8.008, 5.672, 14.145], [6.703, 3.327, 12.491], [5.242, 8.067, 8.995], [7.481, 3.856, 11.128], [8.946, 6.021, 12.922], [3.756, 8.474, 9.566], [8.5, 3.417, 5.453], [6.584, 8.789, 8.372], [5.126, 3.55, 12.08], [6.63, 9.961, 14.792], [1.533, 9.385, 7.392], [3.312, 3.668, 7.685], [7.314, 9.8, 9.421], [5.425, 1.958, 16.012], [0.505, 9.265, 9.785], [5.182, 1.82, 8.127], [9.61, 1.397, 15.596], [10.426, 2.212, 12.83], [5.016, 6.486, 14.444], [1.046, 8.33, 8.571], [0.227, 10.175, 12.224], [8.296, 9.815, 21.942], [4.798, 0.75, 23.469], [8.269, 8.665, 16.012], [1.254, 0.206, 17.803], [2.897, 9.412, 17.627], [4.936, 5.724, 17.983], [1.348, 9.57, 19.783], [4.694, 9.63, 19.835], [9.871, 3.182, 19.273], [10.043, 5.682, 21.66], [1.291, 4.563, 21.946], [3.046, 0.427, 21.657], [3.044, 5.674, 21.651], [4.896, 5.364, 15.723], [10.046, 0.432, 21.649], [6.387, 4.278, 17.637], [1.447, 5.578, 18.089], [6.546, 7.15, 23.042], [1.294, 0.749, 23.47], [4.482, 7.739, 15.425], [4.55, 0.766, 17.302], [1.291, 3.191, 23.42], [3.224, 6.851, 17.796], [1.412, 6.978, 19.569], [4.79, 3.192, 23.424], [9.72, 7.381, 16.383], [3.043, 3.148, 21.464], [10.341, 9.149, 17.633], [6.641, 3.239, 19.303], [8.293, 6.002, 23.476], [6.438, 7.199, 17.69], [1.305, 4.08, 19.752], [8.287, 9.3, 19.649], [0.0, 1.324, 18.852], [10.044, 8.405, 21.463], [6.544, 8.404, 21.459], [6.29, 8.514, 19.285], [10.045, 7.152, 23.048], [4.795, 6.001, 23.465], [3.697, 0.124, 15.508], [10.046, 3.156, 21.462], [10.38, 4.201, 17.54], [3.046, 7.147, 23.038], [3.045, 8.4, 21.455], [10.046, 1.899, 23.044], [6.546, 0.431, 21.652], [6.546, 1.897, 23.047], [3.262, 3.073, 19.309], [8.311, 4.385, 19.872], [8.296, 0.749, 23.47], [1.295, 9.814, 21.941], [3.045, 1.897, 23.048], [10.213, 8.181, 19.408], [4.823, 4.42, 19.796], [8.294, 8.444, 23.415], [3.103, 8.247, 19.342], [4.794, 8.442, 23.413], [8.297, 3.191, 23.417], [4.794, 4.559, 21.945], [6.546, 5.678, 21.654], [8.295, 4.566, 21.947], [9.613, 6.692, 18.308], [3.13, 4.385, 17.854], [1.123, 6.734, 16.487], [1.297, 8.442, 23.414], [4.796, 9.813, 21.941], [2.749, 1.561, 18.076], [6.293, 8.464, 16.02], [1.297, 6.001, 23.471], [1.894, 6.447, 13.936], [6.54, 3.152, 21.466], [8.11, 2.001, 18.99], [5.044, 1.973, 18.93], [8.463, 0.665, 16.468], [5.635, 0.965, 14.265], [8.716, 0.297, 18.339], [2.72, 7.929, 16.203], [8.096, 10.111, 15.296], [6.767, 6.681, 14.62], [6.048, 3.761, 15.768], [5.956, 9.765, 17.59], [8.912, 5.538, 15.548], [4.871, 7.092, 19.616], [10.234, 6.028, 12.144], [0.586, 0.947, 16.065], [2.169, 8.975, 14.127], [9.614, 4.21, 16.176], [2.529, 5.097, 13.906]]}, "run_times": ["melt and quench of 2 cells with the learned potential PET-MAD, 64 runs (160 atoms): 2,148 to 7,943 s each on 4 vCPUs (AMD EPYC, Intel Xeon).", "r²SCAN relaxation, 126 runs (160 atoms): 101 to 791 s each on 16 vCPUs (AMD EPYC, Intel Xeon).", "HSE06 single point, 4 runs (160 atoms): 426 to 880 s each on 16 vCPUs (AMD EPYC, Intel Xeon)."]}